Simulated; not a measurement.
{"material": "amorphous Sr₀.₈Hf₀.₂O₀.₇₃N₀.₃₁ on SiGe", "family": "amorphous insulators on silicon, germanium and other cubic channels", "design": {"channel": "SiGe", "host": "Sr", "guest": "Hf", "share": 0.2, "nitrogen": 0.3}, "what": "one cell of amorphous Sr₀.₈Hf₀.₂O₀.₇₃N₀.₃₁", "formula": "Hf10Sr40N16O36", "method": "Quenched from the melt with the learned potential PET-MAD, which also gave the vibrations, and relaxed with its cell in r²SCAN (our DFT code). The gap with vibrations is from one snapshot, so its difference from the gap at rest is noisy. A gap is at Γ. It passes over one filled level for every 20 anions, and up to as many empty ones that are spread over fewer than ten atoms. Our DFT code is version 0.2.0, and VASP is version 6.6.1, in our patched build r10. PET-MAD gives forces in two ways, as the gradient of its energy and by a quicker direct prediction, which needn't agree with it. This cell was quenched with the gradient, and the glasses in the method's own check against measurements with the direct forces. The optical permittivity is from r²SCAN in VASP.", "check_against_measurements": {"summary": "This method failed its check, against internal photoemission from one group on 12 channels and photoemission from seven groups on silicon. Between channels, a change in the insulator's conduction edge over the channel's valence edge was 0.68 eV off (root mean square), where 0.5 was allowed and predicting no change gives 0.70. A change of insulator was 0.69 eV off for electrons, against 0.64, and 0.87 for holes, against 0.92. Without silica, both were about twice as far off as predicting no change. Against internal photoemission, the conduction edges of insulators other than silica lay 0.5 eV too low on silicon, on average, and 0.5 eV too high on germanium. Barriers for holes were 0.7 eV too high on average, and Al₂O₃'s and HfO₂'s on silicon 0.9 to 2.3 eV too high. Nine of the alloy channels weren't compared, SiGe among them. The channel's gap, which the barrier for electrons subtracts, is unchecked, as are the density, the permittivity and the bonds.", "properties": {}}, "caveats": ["By our own rule, a cell is partly crystallised if its cations' strongest Bragg peak is over half a perfect crystal's. Glassy ones have 0.15 to 0.4 of it, and some lie between.", "The hybrid's gaps of these glasses can miss those of real films by about 2 eV either way. Silica's is 9.9 eV against a measured 8.9 (Afanas'ev and Stesmans, 2000)."], "quench_ps": 13.8, "partly_crystallised": false, "density_g_cm3": 5.402, "optical_permittivity_zz": 4.053, "gap_ev": {"r2scan": 2.016, "hse06": 2.68, "dielectric_dependent_pbe0": 3.368, "dielectric_dependent_pbe0_with_vibrations": 3.282}, "cations": {"Hf": {"anions_around": 4.7, "median_bond_angstrom": 2.053}, "Sr": {"anions_around": 5.35, "median_bond_angstrom": 2.558}}, "largest_force_left_ev_angstrom": 0.037, "structure_from_learned_potential": {"lattice_angstrom": [[12.469, 0.0, 0.0], [0.0, 12.469, 0.0], [0.0, 0.0, 12.469]], "sites_fractional": [["Hf", 0.0073, 0.1811, 0.1249], ["Hf", 0.2024, 0.9284, 0.0862], ["O", 0.647, 0.6955, 0.1078], ["Sr", 0.7635, 0.7395, 0.6848], ["Sr", 0.8134, 0.3242, 0.2323], ["O", 0.1305, 0.9713, 0.7082], ["O", 0.9546, 0.5683, 0.3098], ["Sr", 0.7015, 0.8491, 0.9937], ["O", 0.6106, 0.6239, 0.6843], ["Sr", 0.6301, 0.5233, 0.2693], ["Hf", 0.4096, 0.4663, 0.9985], ["N", 0.7492, 0.4681, 0.0981], ["O", 0.2819, 0.329, 0.6562], ["Sr", 0.9158, 0.273, 0.6041], ["Sr", 0.1755, 0.2328, 0.3591], ["Sr", 0.284, 0.5174, 0.6988], ["Sr", 0.4558, 0.7732, 0.0605], ["Sr", 0.1449, 0.4477, 0.908], ["O", 0.9966, 0.5446, 0.0308], ["N", 0.1688, 0.8401, 0.9578], ["Hf", 0.8785, 0.5187, 0.4409], ["O", 0.2006, 0.6399, 0.278], ["O", 0.1158, 0.2539, 0.8677], ["O", 0.2437, 0.4124, 0.3454], ["N", 0.9832, 0.4456, 0.5323], ["Sr", 0.3672, 0.3536, 0.4915], ["O", 0.3678, 0.1772, 0.3752], ["N", 0.3333, 0.0281, 0.0399], ["Hf", 0.4927, 0.0215, 0.9938], ["O", 0.4174, 0.3079, 0.0417], ["Sr", 0.9281, 0.9324, 0.1858], ["Sr", 0.1734, 0.6801, 0.0835], ["N", 0.894, 0.3883, 0.8193], ["Sr", 0.6389, 0.2855, 0.4584], ["Sr", 0.7257, 0.9592, 0.4845], ["O", 0.5236, 0.6699, 0.3728], ["O", 0.6342, 0.2495, 0.2252], ["Sr", 0.3768, 0.5568, 0.2918], ["N", 0.0545, 0.1567, 0.5082], ["Sr", 0.0165, 0.9591, 0.8913], ["Sr", 0.2522, 0.2082, 0.015], ["O", 0.5652, 0.9829, 0.3813], ["O", 0.8031, 0.8049, 0.2796], ["O", 0.2635, 0.5094, 0.0624], ["Sr", 0.9534, 0.7683, 0.4038], ["Sr", 0.6848, 0.0741, 0.2487], ["N", 0.9303, 0.9505, 0.459], ["N", 0.0981, 0.8576, 0.2219], ["O", 0.0711, 0.0476, 0.0559], ["Sr", 0.1523, 0.5514, 0.4488], ["Sr", 0.6135, 0.8092, 0.2787], ["Sr", 0.6175, 0.2816, 0.028], ["Sr", 0.4185, 0.0464, 0.5004], ["Sr", 0.3068, 0.9368, 0.8082], ["Sr", 0.4869, 0.7177, 0.7911], ["N", 0.5123, 0.8978, 0.89], ["Sr", 0.673, 0.4572, 0.759], ["O", 0.5762, 0.4319, 0.9209], ["N", 0.9127, 0.2883, 0.0327], ["Sr", 0.1347, 0.7679, 0.6958], ["O", 0.3365, 0.4321, 0.8586], ["O", 0.888, 0.8367, 0.0203], ["O", 0.1505, 0.757, 0.4791], ["O", 0.8486, 0.6447, 0.5346], ["Sr", 0.9638, 0.7051, 0.9082], ["O", 0.7181, 0.9215, 0.667], ["O", 0.9192, 0.1237, 0.7914], ["Hf", 0.9563, 0.2509, 0.8773], ["Sr", 0.5843, 0.0306, 0.7505], ["Sr", 0.8527, 0.6644, 0.1574], ["Sr", 0.9129, 0.9806, 0.6615], ["O", 0.7527, 0.4306, 0.3962], ["N", 0.5773, 0.9626, 0.1202], ["O", 0.4807, 0.6174, 0.9544], ["Sr", 0.4416, 0.3025, 0.2365], ["N", 0.9107, 0.1328, 0.2464], ["N", 0.7742, 0.5899, 0.9085], ["O", 0.9429, 0.7987, 0.7475], ["O", 0.5579, 0.3585, 0.6257], ["O", 0.3451, 0.5596, 0.52], ["Sr", 0.1751, 0.1765, 0.6864], ["Hf", 0.867, 0.4587, 0.98], ["Hf", 0.9283, 0.1046, 0.4146], ["Sr", 0.4031, 0.9989, 0.2521], ["N", 0.1344, 0.2623, 0.1683], ["O", 0.3315, 0.7714, 0.6966], ["O", 0.5085, 0.4172, 0.3742], ["O", 0.3975, 0.0854, 0.6925], ["N", 0.3126, 0.827, 0.1787], ["O", 0.1147, 0.586, 0.7754], ["Sr", 0.3675, 0.7504, 0.5114], ["Hf", 0.6434, 0.5618, 0.0077], ["N", 0.7919, 0.1543, 0.4865], ["O", 0.4984, 0.4955, 0.1385], ["Hf", 0.2152, 0.8, 0.3074], ["Sr", 0.1204, 0.4563, 0.1984], ["Sr", 0.9509, 0.5433, 0.6962], ["Sr", 0.5504, 0.5448, 0.5219], ["Sr", 0.4369, 0.2811, 0.7667], ["Sr", 0.1331, 0.9636, 0.5068], ["O", 0.5583, 0.1422, 0.9064], ["O", 0.3014, 0.9147, 0.4079]]}, "structure_after_r2scan": {"lattice_angstrom": [[12.083, 0.124, 0.321], [0.124, 12.69, 0.099], [0.321, 0.099, 12.218]], "sites_fractional": [["Hf", 0.0148, 0.1779, 0.1487], ["Hf", 0.2187, 0.937, 0.0885], ["O", 0.653, 0.7117, 0.0645], ["Sr", 0.8205, 0.7069, 0.6802], ["Sr", 0.8296, 0.3399, 0.2402], ["O", 0.1473, 0.9716, 0.7024], ["O", 0.9363, 0.5198, 0.2969], ["Sr", 0.7244, 0.8686, 0.9799], ["O", 0.6527, 0.6258, 0.6389], ["Sr", 0.6055, 0.479, 0.2473], ["Hf", 0.4136, 0.4668, 0.9905], ["N", 0.7401, 0.4724, 0.0823], ["O", 0.1647, 0.3419, 0.6043], ["Sr", 0.8511, 0.2426, 0.6368], ["Sr", 0.0835, 0.2926, 0.4295], ["Sr", 0.3382, 0.5944, 0.75], ["Sr", 0.44, 0.7646, 0.015], ["Sr", 0.1495, 0.4447, 0.9069], ["O", 0.9933, 0.537, 0.0264], ["N", 0.2019, 0.8479, 0.9586], ["Hf", 0.8615, 0.5092, 0.445], ["O", 0.1781, 0.6556, 0.2835], ["O", 0.1225, 0.2463, 0.8703], ["O", 0.2251, 0.4299, 0.3601], ["N", 0.9203, 0.3858, 0.5165], ["Sr", 0.3414, 0.3921, 0.5306], ["O", 0.4562, 0.1614, 0.3693], ["N", 0.347, 0.0421, 0.0479], ["Hf", 0.5122, 0.0333, 0.9915], ["O", 0.4143, 0.3278, 0.0683], ["Sr", 0.9178, 0.93, 0.1994], ["Sr", 0.1509, 0.6964, 0.0869], ["N", 0.8946, 0.3611, 0.8199], ["Sr", 0.6021, 0.2852, 0.4497], ["Sr", 0.7177, 0.8848, 0.4785], ["O", 0.5014, 0.6653, 0.357], ["O", 0.6494, 0.2808, 0.2378], ["Sr", 0.3626, 0.5686, 0.2692], ["N", 0.0054, 0.137, 0.5396], ["Sr", 0.0315, 0.9473, 0.8963], ["Sr", 0.2569, 0.2122, 0.0207], ["O", 0.5549, 0.9304, 0.3891], ["O", 0.7969, 0.7801, 0.2936], ["O", 0.2604, 0.5263, 0.0534], ["Sr", 0.9715, 0.7579, 0.3904], ["Sr", 0.6579, 0.0952, 0.2803], ["N", 0.9174, 0.9319, 0.4559], ["N", 0.1064, 0.8776, 0.2275], ["O", 0.0787, 0.0534, 0.0618], ["Sr", 0.1547, 0.5776, 0.4688], ["Sr", 0.5985, 0.7957, 0.2502], ["Sr", 0.627, 0.2832, 0.0385], ["Sr", 0.4322, 0.0381, 0.5068], ["Sr", 0.3271, 0.9475, 0.8033], ["Sr", 0.5578, 0.762, 0.7512], ["N", 0.5315, 0.9127, 0.8873], ["Sr", 0.676, 0.465, 0.7407], ["O", 0.5749, 0.4259, 0.9167], ["N", 0.9245, 0.2864, 0.0494], ["Sr", 0.1488, 0.7773, 0.6871], ["O", 0.3392, 0.4221, 0.8519], ["O", 0.914, 0.8102, 0.0372], ["O", 0.1628, 0.7711, 0.4822], ["O", 0.935, 0.6204, 0.5354], ["Sr", 0.9718, 0.685, 0.8949], ["O", 0.7135, 0.8773, 0.6788], ["O", 0.91, 0.1046, 0.8193], ["Hf", 0.9591, 0.2338, 0.894], ["Sr", 0.6116, 0.0444, 0.7309], ["Sr", 0.8413, 0.6528, 0.153], ["Sr", 0.901, 0.9741, 0.6691], ["O", 0.7115, 0.4636, 0.4081], ["N", 0.6075, 0.9881, 0.1166], ["O", 0.4936, 0.6202, 0.8891], ["Sr", 0.3615, 0.2945, 0.2664], ["N", 0.8997, 0.1362, 0.2696], ["N", 0.7876, 0.5805, 0.8801], ["O", 0.9599, 0.8168, 0.7613], ["O", 0.5383, 0.3727, 0.6268], ["O", 0.3353, 0.5798, 0.5541], ["Sr", 0.1577, 0.1676, 0.6879], ["Hf", 0.8668, 0.454, 0.9691], ["Hf", 0.8892, 0.0883, 0.4367], ["Sr", 0.4161, 0.9986, 0.2508], ["N", 0.1413, 0.2594, 0.198], ["O", 0.37, 0.7885, 0.6921], ["O", 0.4645, 0.4163, 0.3699], ["O", 0.4096, 0.1066, 0.6944], ["N", 0.3313, 0.829, 0.1778], ["O", 0.1271, 0.5918, 0.7775], ["Sr", 0.3854, 0.7658, 0.4962], ["Hf", 0.6421, 0.5726, 0.9841], ["N", 0.738, 0.1154, 0.5199], ["O", 0.4943, 0.5511, 0.1033], ["Hf", 0.2235, 0.8118, 0.3082], ["Sr", 0.1125, 0.4573, 0.2003], ["Sr", 0.0183, 0.4568, 0.674], ["Sr", 0.5488, 0.5471, 0.503], ["Sr", 0.4594, 0.2768, 0.7823], ["Sr", 0.1228, 0.9715, 0.4953], ["O", 0.5717, 0.1558, 0.897], ["O", 0.3002, 0.9294, 0.4037]]}, "run_times": ["r²SCAN and HSE06 on the channel's crystal in our DFT code (8 atoms): 40 s on 16 vCPUs (AMD EPYC).", "melt and quench of the insulator on the channel with PET-MAD, 10 runs (223 atoms): 496 to 1,377 s each on 16 vCPUs (AMD EPYC, Intel Xeon).", "r²SCAN relaxation of the stack in our DFT code, 10 runs (223 atoms): 340 to 1,038 s each on 16 vCPUs (AMD EPYC, Intel Xeon).", "melt, quench and vibrations of the glass with PET-MAD, on its energy's gradient, 6 runs (102 atoms): 2,500 to 3,057 s each on 4 vCPUs (AMD EPYC).", "r²SCAN relaxation of the glass in our DFT code, 6 runs (102 atoms): 167 to 1,111 s each on 16 vCPUs (AMD EPYC, Intel Xeon).", "levels of the glass in our DFT code, once with HSE06 and twice with dielectric-dependent PBE0, 6 runs (102 atoms): 448 to 705 s each on 16 vCPUs (AMD EPYC, Intel Xeon)."]}